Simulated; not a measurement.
{"formula": "Cs4Tl3AgBr8", "space_group": "R-3m", "property": "electric field gradients and quadrupole couplings", "method": {"name": "r²SCAN+rVV10", "program": "dft", "known_error": "In our tests on 74 crystals, 83 quadrupole couplings of various elements lay typically 10% from the measured ones, and within 25% four times in five, though small ones can be far off."}, "notes": ["The gradients are for atoms at rest. Vzz is the tensor's principal value of largest size. A coupling is the size of eQVzz/h, for the isotope's tabulated quadrupole moment Q (Stone, IAEA, INDC(NDS)-0833, 2021). A site's number counts its element's sites in the structure's order.", "Spin–orbit coupling is left out, which can move the gradients at and beside Tl. In our tests it moved some heavy elements' by next to nothing, and Bi's in Bi₂Se₃ by over half.", "We haven't compared a gradient at Tl with measurement, so the known error doesn't cover it.", "The remaining notes are on the crystal's structure and ground state.", "r²SCAN+rVV10 puts Cu's and Ag's filled d levels too high, so such a compound's gap is typically 1 to 2 eV too narrow, and can close.", "With spin–orbit coupling a gap in r²SCAN+rVV10 is usually too narrow, so it needn't be nearer the real one than the gap without."], "structure": {"cell": {"a": 9.63, "c": 23.287}, "sites": [["Cs", "3a", 0, 0, 0], ["Cs", "9e", 0.5, 0, 0], ["Tl", "9d", 0.5, 0, 0.5], ["Ag", "3b", 0, 0, 0.5], ["Br", "6c", 0, 0, 0.2415], ["Br", "18h", 0.1543, 0.8457, 0.5693]], "relaxed_in": "r²SCAN+rVV10", "starting_structure": "a calculated one from the Alexandria database"}, "values": {"sites": {"Cs1": {"Vzz_1e21_V_per_m2": -2.67, "asymmetry": 0.0, "isotope": "133Cs", "quadrupole_coupling_size_MHz": 0.221, "highest_NQR_line_MHz": 0.047}, "Cs2": {"Vzz_1e21_V_per_m2": -5.83, "asymmetry": 0.69, "isotope": "133Cs", "quadrupole_coupling_size_MHz": 0.484, "highest_NQR_line_MHz": 0.098}, "Tl": {"Vzz_1e21_V_per_m2": 5.22, "asymmetry": 0.48}, "Ag": {"Vzz_1e21_V_per_m2": 1.53, "asymmetry": 0.01}, "Br1": {"Vzz_1e21_V_per_m2": -0.38, "asymmetry": 0.0, "Vzz_axis": "along c", "isotope": "79Br", "quadrupole_coupling_size_MHz": 2.81, "highest_NQR_line_MHz": 1.41}, "Br2": {"Vzz_1e21_V_per_m2": 6.73, "asymmetry": 0.11, "Vzz_axis": "towards a neighbouring Ag", "isotope": "79Br", "quadrupole_coupling_size_MHz": 50.2, "highest_NQR_line_MHz": 25.2}}}, "ground_state": {"method": "r²SCAN+rVV10", "program": "dft", "energy_above_hull_meV_per_atom": 79, "magnetic_order": "none"}, "notes_on_the_results": {"notes": ["By Löwdin's projections, Br1's p orbital along the axis of Vzz holds 1.80 electrons, and the two across it 1.79 each on average; Br2's p orbital along the axis of Vzz holds 1.81 electrons, and the two across it 1.81 each on average. These counts move charge from anions to cations, so they compare only between sites with like neighbours, and to about 0.03 electron. In our tests an imbalance of under 0.2 electron followed the gradient poorly.", "The remaining notes are on the crystal's structure and ground state.", "The crystal's relaxation began in space group C2/m with 16 atoms in the primitive cell, and ended within 0.03 Å of the higher symmetry of space group R-3m."]}, "run_times": {"this_property": ["r²SCAN+rVV10 single point with electric field gradients (16 atoms, 4×4×4 k-mesh): 8 s on 16 vCPUs (AMD EPYC).", "r²SCAN+rVV10 single point (16 atoms, 4×4×4 k-mesh): 36 s on 16 vCPUs (Intel Xeon).", "Together these used 12 vCPU-minutes."]}}